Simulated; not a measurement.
{"formula": "Li3TaO4", "space_group": "C2/c", "property": "effective masses", "method": {"name": "r²SCAN without spin–orbit coupling or phonons, as the bare bands' conductivity masses, averaged over each edge's carriers at 300 K", "program": "The DFT code and BoltzTraP2 26.3.1"}, "notes": ["A carrier's mass is the harmonic mean over directions.", "The distance to the next band is the least at one k-point, among the states within 0.1 eV of the edge.", "Spin–orbit coupling on its heavy atoms can change the masses markedly.", "Coordinates of k are in the reciprocal axes of the conventional cell.", "The remaining notes are on the crystal's structure and ground state.", "In a wide-gap oxide of Ti, V, Nb, Ta, Mo or W, the gap in r²SCAN is typically 0 to 15% below the measured edge of absorption, by our tests."], "caution": "Some of these results are doubtful; see the notes after them.", "structure": {"cell": {"a": 8.481, "b": 8.495, "c": 9.28, "beta": 117.08}, "sites": [["Li", "8f", 0.0411, 0.1021, 0.1251], ["Li", "8f", 0.1809, 0.3767, 0.3636], ["Li", "8f", 0.1868, 0.1186, 0.8863], ["Ta", "8f", 0.0796, 0.3583, 0.6248], ["O", "8f", 0.0578, 0.3905, 0.1126], ["O", "8f", 0.0605, 0.1373, 0.6178], ["O", "8f", 0.1657, 0.3761, 0.8625], ["O", "8f", 0.1956, 0.1249, 0.3678]], "relaxed_in": "r²SCAN", "starting_structure": "a measured one from the Crystallography Open Database"}, "values": {"electron_mass_mₑ": 2.4, "electron_masses_by_direction_mₑ": {"at 26° from a": 1.8, "at 26° from the normal to the ab plane": 2.4, "along b": 3.8}, "electron_density_of_states_mass_mₑ": 2.7, "effective_density_of_conduction_states_at_300_K_per_cm3": 1.1e+20, "conduction_bottom_at": "Γ", "distance_to_the_next_conduction_band_eV": 0.0, "hole_mass_mₑ": 4.5, "hole_masses_by_direction_mₑ": {"at 29° from the normal to the ab plane": 3.6, "at 29° from a": 4.7, "along b": 5.9}, "hole_density_of_states_mass_mₑ": 9.0, "effective_density_of_valence_states_at_300_K_per_cm3": 6.8e+20, "valence_top_at": "near k = (0.35, 0.33, 0.32)", "distance_to_the_next_valence_band_eV": 0.0}, "ground_state": {"method": "r²SCAN", "program": "dft", "energy_above_hull_meV_per_atom": 0, "magnetic_order": "none"}, "notes_on_the_results": {"on_the_method": {"known_error": "We have no test on bands as narrow as its holes', whose masses depend strongly on the functional, and whose real carriers often hop as small polarons, while in our tests the electrons' masses of 12 semiconductors were 8% off HSE06's."}}, "run_times": {"this_property": ["r²SCAN single point with band energies, 6 runs (32 atoms, 32 k-points): from 7 s (bands at 20 k-points) to 51 s (bands at 270 k-points) on 16 vCPUs, summing to 3.1 min.", "r²SCAN single point with band energies (32 atoms, 32 k-points, bands at 1 k-point): 26 s on 4 vCPUs (Intel Xeon).", "BoltzTraP2, band interpolation and Boltzmann transport (32 atoms, 16 bands, 596 irreducible k-points): 39 s on 4 vCPUs (AMD EPYC).", "Together these used 55 vCPU-minutes."]}}